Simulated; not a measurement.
{"formula": "Mn3Ge", "space_group": "P6_3/mmc", "property": "dilute substitutional solute", "of": {"solute": "Te"}, "method": {"name": "r²SCAN supercell, relaxed in a fixed cell and corrected for its strain", "program": "dft", "known_error": "In pure non-magnetic metals, plain r²SCAN missed 22 measured heats of solution by 0.13 eV on average and up to 0.5, 32 changes of volume by 0.6 Å³ and up to 3.8, with transition metals' the worst, and 18 bindings with a vacancy by 0.07 eV and up to 0.2, and all three heats at saturation were 0.3 to 0.7 eV too high; no compound was checked; no magnet was checked in this functional."}, "notes": ["One atom of Te took the place of one of Ge or Mn in a ferrimagnetic supercell of 64 atoms that repeats every 10.3 Å, and the atoms were relaxed in the fixed cell. Each of three unlike sites was calculated.", "No site between the atoms was calculated. Each relaxation kept its starting symmetry, so a lower form with less would have been missed. Zero-point motion and the entropy of vibrations are left out.", "The remaining notes are on the crystal's structure and ground state.", "A real form can lie above another if it is made at high pressure or temperature. DFT can also misrank two forms, as r²SCAN puts rutile above anatase, and hcp Co above bcc.", "r²SCAN can give a metal moments that are too large, or that the real one lacks, and can choose the wrong order.", "r²SCAN's large moments on Mn made several metals' volumes over 5% too large in our tests."], "caution": "Some of these results are doubtful; see the notes after them.", "structure": {"cell": {"a": 5.35, "c": 4.41}, "sites": [["Mn", "6h", 0.8339, 0.6678, 0.25], ["Ge", "2c", "1/3", "2/3", 0.25]], "relaxed_in": "r²SCAN", "starting_structure": "a calculated one from the Materials Project"}, "values": {"replaces": "Ge", "heat_of_solution_from_its_element_eV": 0.76, "chemical_potential_of_the_replaced_atom_for_that_heat_from_its_element_eV": -0.48, "heat_of_solution_at_saturation_eV": 1.89, "change_of_volume_Å3_per_solute_atom": 14.5}, "ground_state": {"method": "r²SCAN", "program": "dft", "energy_above_hull_meV_per_atom": 36, "magnetic_order": "ferrimagnetic"}, "notes_on_the_results": {"notes": ["Its heat of solution on Ge is 0.76 eV, counted from trigonal Te (space group P3_121). That is for the growth of the host that favours the solute most, with a chemical potential, counted from the element at 0 K, of −0.48 eV for Ge, in equilibrium with solid Mn₄Ge from our own calculations. It would be 2.27 eV on Mn and 2.40 eV on Mn, in the growth that favours each. At saturation the heat on Ge is 1.89 eV, with chemical potentials, counted from the elements at 0 K, of −1.13 eV for Te and −0.48 eV for Ge, in equilibrium with solid Mn₄Ge from our own calculations and solid MnTe from the Materials Project. That heat depends on how stable solid Mn₄Ge really is, for which only a predicted structure was used. The higher that is, the less dissolves. The host lies 36 meV per atom above its competing phases, which set the chemical potentials. Its own atoms' are on average that much higher, and one element's may be several times that, which would shift the heats.", "Relaxing moves the nearest atoms: 12 Mn by 0.08 Å outwards on average. By the cell's stress and the host's bulk modulus, each atom of Te would swell the crystal by 14.5 Å³, or 106% of a mean atom's volume. For the fixed cell's strain, 0.04 eV has been taken off its energy there. For so large a misfit, larger cells changed the heats by up to 0.2 eV in our tests. The Te has next to no moment. It changes the crystal's net moment by −0.49 μB.", "The remaining notes are on the crystal's structure and ground state.", "Another structure of this formula, one from our own calculations in space group I4/mmm, lies 29 meV per atom below the crystal.", "A non-collinear magnetic order, of which none was calculated, is likely to be lower.", "In its magnetic order, a distortion strains the crystal by up to 0.6% and shifts atoms by up to 0.06 Å, which is averaged out in the structure that is given."]}, "run_times": {"this_property": ["Choice of a supercell: 2 s on 16 vCPUs (Intel Xeon).", "r²SCAN single point (8 atoms, 1,536 k-points, spin-polarised): 42 s on 4 vCPUs (Intel Xeon 6975P-C).", "r²SCAN single point, 4 runs (spin-polarised): from 21 s (8 atoms, 1,536 k-points) to 7.5 min (64 atoms, 192 k-points) on 16 vCPUs (AMD EPYC), summing to 14 min.", "r²SCAN single point (64 atoms, 192 k-points, spin-polarised): 13 min on 32 vCPUs (AMD EPYC).", "r²SCAN relaxation in a fixed cell, 6 runs (64 atoms, 3×3×3 k-mesh, spin-polarised): from 2.6 min (4 steps) to 4.6 min (5 steps) on 16 vCPUs (AMD EPYC), summing to 23 min.", "Together these used 17 vCPU-hours.", "Its runs, timed or not, include those on the perfect crystal, but not any shared ones behind its elements' energies and its competing phases."]}}